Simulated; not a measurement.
{"formula": "K3BiSc2Se6", "space_group": "C2/m", "property": "band gap", "method": {"name": "HSE06, without phonons or spin–orbit coupling, but for the values that name the coupling", "program": "dft", "known_error": "In our tests on 56 compounds of Tl, Pb or Bi, HSE06 without spin–orbit coupling missed the measured gap by 0.5 eV on average, and was usually too wide."}, "notes": ["HSE06's band edges were sought on its k-mesh, at points where the ground state's bands lie at or near their edges, and where its own levels pointed to a narrower gap. So a place that symmetry doesn't fix is usually taken from those bands, and is only rough.", "The change that spin–orbit coupling makes to the gap is from HSE06 made self-consistent with it.", "In our tests on 16 gaps under 4 eV, HSE06 with the coupling was 0.2 eV narrower than measured on average, and it can be 1 eV narrower in an ionic crystal.", "Coordinates of k are in the reciprocal axes of the conventional cell."], "structure": {"cell": {"a": 7.075, "b": 12.253, "c": 7.877, "beta": 107.47}, "sites": [["K", "2a", 0, 0, 0], ["K", "4g", 0, 0.339, 0], ["Bi", "2d", 0, 0.5, 0.5], ["Sc", "4h", 0, 0.1674, 0.5], ["Se", "4i", 0.2147, 0, 0.7007], ["Se", "8j", 0.2438, 0.3239, 0.7027]], "relaxed_in": "r²SCAN+rVV10", "starting_structure": "a calculated one from the Alexandria database"}, "values": {"band_gap_eV": 2.89, "gap_type": "indirect", "valence_top_at": "near k = (0.2, 0, −0.12)", "conduction_bottom_at": "zone-boundary point k = (0, 1, 0)", "least_direct_gap_eV": 3.22, "least_direct_gap_at": "near k = (0, 0.44, 0)", "band_gap_with_spin_orbit_eV": 2.54, "least_direct_gap_with_spin_orbit_eV": 2.57}, "ground_state": {"method": "r²SCAN+rVV10", "program": "dft", "energy_above_hull_meV_per_atom": 6, "band_gap_eV": 2.32, "band_gap_with_spin_orbit_eV": 2.18, "magnetic_order": "none"}, "run_times": {"this_property": ["HSE06 single point with band energies, 2 runs (12 atoms): 34 s (18 k-points, bands at 5 k-points) and 42 s (30 k-points, bands at 7 k-points) on 16 vCPUs (Intel Xeon).", "HSE06+SOC single point with band energies (12 atoms, 18 k-points, bands at 5 k-points): 1.9 min on 32 vCPUs (Intel Xeon).", "Together these used 83 vCPU-minutes."]}}